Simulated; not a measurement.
{"formula": "EuCu2SiS4", "space_group": "I-42m", "property": "effective masses", "method": {"name": "r²SCAN without spin–orbit coupling or phonons, as the bare bands' conductivity masses, averaged over each edge's carriers at 300 K", "program": "The DFT code and BoltzTraP2 26.3.1", "known_error": "We have no test on magnets or on bands as narrow as its holes', whose masses depend strongly on the functional, and whose real carriers often hop as small polarons."}, "notes": ["A carrier's mass is the harmonic mean over directions.", "The distance to the next band is the least at one k-point, among the states within 0.1 eV of the edge.", "A density-of-states mass is that of one band with both spins which would hold as many carriers.", "Spin–orbit coupling on its heavy atoms can change the masses markedly.", "Spin–orbit coupling splits a degenerate valence top, and can make the holes' density-of-states mass lighter.", "The moments are held in their order, which a real crystal may have lost at 300 K. Another order, even of nearly the same energy, can halve or double a heavy mass.", "Values are capped at 50 mₑ. A heavier mass is only rough, and the interpolation's noise can make it far too light.", "r²SCAN puts europium's filled 4f states too high, so the holes here may be theirs where a real crystal's aren't.", "Coordinates of k are in the reciprocal axes of the conventional cell.", "The remaining notes are on the crystal's structure and ground state.", "r²SCAN can make the volume of a compound of divalent Eu 5% too small.", "r²SCAN puts europium's filled 4f states too high, so the real gap may be much wider than r²SCAN's.", "r²SCAN can choose the wrong magnetic order, or give one to a crystal that really has none."], "caution": "Some of these results are doubtful; see the notes after them.", "values": {"electron_mass_mₑ": 0.52, "electron_masses_by_direction_mₑ": {"in the ab plane": 0.55, "along c": 0.46}, "electron_density_of_states_mass_mₑ": 0.32, "effective_density_of_conduction_states_at_300_K_per_cm3": 4.6e+18, "conduction_bottom_at": "zone-boundary point k = (0, 0, 1)", "distance_to_the_next_conduction_band_of_its_spin_eV": 1.11, "distance_to_the_conduction_bottom_of_the_other_spin_eV": 0.15, "hole_mass_mₑ": "over 50", "hole_masses_by_direction_mₑ": {"in the ab plane": "over 50", "along c": "over 50"}, "hole_density_of_states_mass_mₑ": "over 50", "valence_top_at": "Γ", "distance_to_the_next_valence_band_of_its_spin_eV": 0.0, "distance_to_the_valence_top_of_the_other_spin_eV": 0.72}, "structure": {"cell": {"a": 6.195, "c": 8.073}, "sites": [["Eu", "2a", 0, 0, 0], ["Cu", "4d", 0, 0.5, 0.25], ["Si", "2b", 0, 0, 0.5], ["S", "8i", 0.1968, 0.1968, 0.3461]], "relaxed_in": "r²SCAN", "starting_structure": "a calculated one from the Alexandria database"}, "ground_state": {"method": "r²SCAN", "program": "dft", "energy_above_hull_meV_per_atom": 28, "magnetic_order": "ferromagnetic", "kind_of_order_is_decided_in_this_method": false}, "notes_on_the_results": {"notes": ["Holes, whose edge lies at Γ: 110 mₑ in the ab plane and 120 along c, with a harmonic mean of 110. Their density-of-states mass, that of one band with both spins which would hold as many carriers as all their valleys do, is 51 mₑ. Two bands of one spin meet at the edge, to within 5 meV. The other spin's edge lies about 0.72 eV lower.", "HSE06 puts the valence top at zone-boundary point k = (0, 0, 1), so the holes' masses may differ from these.", "The gap of these bands, 0.76 eV, is well under HSE06's, 2.20, so their edges may be other states than the real ones, or have other shapes.", "A check of the slopes at some points suggests that the interpolation makes the holes about 9% too heavy.", "The remaining notes are on the crystal's structure and ground state.", "The magnetic order is undecided, since the lowest states are too close to rank with confidence.", "The gap depends on the order: in r²SCAN and on the same k-points, another state, with opposed spins and no net moment, has a gap that is 0.08 eV wider."]}, "run_times": {"this_property": ["r²SCAN single point with band energies, 3 runs (8 atoms, 360 k-points, spin-polarised): from 24 s (bands at 12 k-points) to 33 s (bands at 40 k-points) on 4 vCPUs (Intel Xeon), summing to 86 s.", "r²SCAN single point with band energies, 4 runs (8 atoms, 360 k-points, spin-polarised): from 15 s (bands at 107 k-points) to 28 s (bands at 320 k-points) on 16 vCPUs (Intel Xeon), summing to 90 s.", "BoltzTraP2, band interpolation and Boltzmann transport (8 atoms, 9 bands, 193 irreducible k-points): 13 s on 4 vCPUs (Intel Xeon).", "Together these used 31 vCPU-minutes."]}}